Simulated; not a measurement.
{"material": "amorphous Hf₅₇Al₄₃ oxynitride with 50% N", "nominal_atomic_percent": {"Al": 17.71, "Hf": 23.48, "N": 29.41, "O": 29.41}, "how_its_cells_were_made": "The learned potential PET-MAD-S 1.6 cooled 6 melts of about 102 atoms (starting temperature 4000 to 4500 K) at 88 to 99 K/ps, with its pressure corrected to DFT's, to 45% of their starting temperature, and then to 300 K in a few ps. VASP, in r²SCAN+rVV10 without spin, then relaxed each glass's atoms and volume at 0 K. Springs kept the hot anions from pairing. So fast a quench leaves more disorder than a real glass has, and the composition may really crystallise or unmix.", "cell": "Number 1 of 6. One cell's values scatter about the glass's.", "atoms_in_the_cell": {"Al": 18, "Hf": 24, "N": 30, "O": 30}, "structure": {"method": "A learned potential's quench, last relaxed in r²SCAN+rVV10 by our DFT code.", "cubic_cell_side_angstrom": 10.713, "positions_angstrom": {"Al": [[9.69, 0.64, 7.9], [5.34, 7.21, 6.35], [1.44, 0.7, 4.72], [5.67, 4.03, 2.61], [10.11, 4.77, 3.11], [0.3, 2.7, 9.76], [9.7, 4.11, 8.07], [4.79, 4.77, 7.53], [0.8, 7.25, 3.34], [2.89, 6.66, 5.5], [4.84, 1.79, 7.02], [7.84, 3.24, 1.43], [7.39, 2.06, 7.09], [0.23, 3.3, 5.35], [2.0, 3.05, 7.3], [2.94, 3.36, 10.24], [5.99, 2.66, 9.86], [0.11, 5.77, 0.37]], "Hf": [[10.5, 6.24, 6.35], [2.62, 8.49, 0.67], [0.05, 9.77, 2.13], [0.22, 2.22, 1.98], [8.33, 7.37, 4.12], [7.31, 4.46, 5.5], [5.07, 5.56, 10.63], [10.58, 8.78, 9.5], [8.04, 7.71, 0.58], [3.46, 1.32, 1.68], [2.43, 6.96, 8.69], [6.91, 9.87, 6.04], [5.02, 6.67, 3.3], [5.11, 9.21, 9.74], [2.27, 0.18, 9.22], [8.51, 0.28, 0.33], [3.86, 9.64, 6.78], [6.12, 9.55, 2.32], [7.47, 7.0, 8.12], [5.62, 1.51, 4.12], [2.78, 4.29, 2.74], [3.23, 9.42, 3.69], [0.5, 9.08, 6.27], [8.86, 0.91, 4.31]], "N": [[9.28, 5.59, 4.58], [0.5, 10.29, 8.01], [0.57, 4.33, 6.86], [6.71, 9.73, 0.37], [1.71, 0.7, 2.87], [0.69, 7.54, 7.77], [9.51, 3.66, 1.88], [3.72, 10.41, 0.09], [5.85, 8.65, 7.67], [4.54, 0.12, 2.96], [1.8, 8.53, 2.53], [2.01, 3.07, 1.13], [5.21, 0.28, 5.89], [9.47, 0.68, 2.37], [3.04, 8.96, 8.59], [6.33, 5.24, 3.89], [7.13, 10.5, 4.0], [4.27, 5.41, 1.82], [6.19, 2.73, 5.79], [9.5, 9.16, 0.7], [1.95, 2.37, 9.04], [1.22, 7.19, 10.48], [4.22, 2.85, 3.07], [4.21, 8.0, 5.02], [6.99, 7.68, 2.48], [1.2, 7.19, 5.12], [8.34, 0.55, 6.58], [3.7, 6.27, 7.12], [2.3, 9.99, 5.49], [6.31, 5.69, 6.86]], "O": [[9.35, 8.15, 5.94], [9.06, 5.81, 7.76], [6.49, 4.34, 0.99], [4.44, 2.49, 0.03], [10.53, 10.63, 4.87], [4.39, 8.36, 2.18], [0.84, 3.71, 3.73], [6.63, 6.77, 9.93], [9.35, 2.75, 4.9], [6.85, 7.86, 5.4], [3.32, 5.56, 4.22], [3.65, 0.69, 7.83], [9.23, 6.24, 0.84], [3.79, 3.31, 7.1], [8.77, 7.97, 9.23], [1.18, 9.89, 0.11], [1.46, 2.08, 5.83], [10.44, 1.51, 0.16], [3.23, 5.05, 9.75], [6.94, 2.58, 2.88], [9.98, 8.2, 3.25], [10.56, 4.43, 9.78], [0.7, 5.79, 2.28], [4.22, 7.49, 10.36], [6.12, 1.73, 8.34], [5.61, 4.25, 9.1], [10.01, 2.32, 8.35], [7.45, 2.13, 0.06], [8.18, 3.58, 7.3], [8.91, 10.58, 9.23]]}}, "density": {"method": "The volume that VASP's r²SCAN+rVV10 gave after the learned potential's quench.", "known_error": "It was 4% from the measured density (root mean square) in 45 oxide glasses and dense films.", "g_per_cm3": 7.66}, "thermal_conductivity": {"method": "Calculated by the harmonic theory of Allen and Feldman, in r²SCAN+rVV10 without spin, by our plane-wave PAW DFT code. That relaxed the cell's atoms again at its volume, to 0.003 eV/Å, and found its force constants by perturbation theory, at 500 eV and Γ. They were interpolated to 4×4×4 wavevectors, with the long-ranged forces of the Born charges. A mode's diffusivity sums its couplings to the others by the heat flux, and we gave that sum's delta function a Gaussian's standard deviation of 1.3 meV, which is four spacings of the lower half of the modes. The modes have Bose–Einstein statistics, and the structure is frozen at every temperature. Anharmonicity, the long free paths of sound waves, any electrons' heat and a film's interfaces are left out.", "known_error": "It usually reads low, and it failed its check on films. For about 55 bulk oxide glasses at room temperature, it gave a median 0.8 of the measured value, and 0.65 to 1.1 for eight in ten. About a quarter of those were measured as diffusivities, which we multiplied by our own heat capacities. For 19 oxide and nitride films the median was 0.8 too, but that range was 0.5 to 1.6, and it predicted the changes between one laboratory's films no better than assuming none. In–Zn and In–Ga–Zn oxides read 0.45 to 0.75, and no oxide of Hf or Zr could be checked. Other temperatures are nearly unchecked, and the cold values can be much lower still, as Si₃N₄'s was at 100 K.", "at_300_k_w_per_m_k": 0.815, "along_x_y_and_z_at_300_k_w_per_m_k": [0.875, 0.773, 0.797], "by_temperature_w_per_m_k": {"100 K": 0.361, "150 K": 0.517, "200 K": 0.644, "250 K": 0.742, "300 K": 0.815, "400 K": 0.91, "500 K": 0.964, "600 K": 0.997}}, "dielectric_response": {"method": "Perturbation theory in r²SCAN+rVV10 by our DFT code, on a shifted 2×2×2 mesh, with the ions' part from the harmonic modes at Γ. One soft mode can dominate that part in a cell.", "known_error": "These weren't themselves checked against measurements. In 356 oxide cells both constants were a median 2% above those of a method in VASP, whose static constant erred by about 25% against measured oxides. That one was 1.6 to 1.8 times too high for five of nine films with much La or Zr, and only 0.4 to 0.6 of the four highest measured constants, those of Nb₂O₅, SrTa₂O₆, LaLuO₃ and a bismuth borate.", "electronic_dielectric_constant": 5.15, "static_dielectric_constant": 20.9, "mean_born_charges_e": {"Al": 2.93, "Hf": 4.7, "N": -3.08, "O": -2.43}}, "run_times": ["r²SCAN+rVV10 relaxation, perturbation theory with a field and Allen–Feldman sums in our DFT code (102 atoms): 780 s on 16 vCPUs (AMD EPYC)."]}